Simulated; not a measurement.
{"formula": "TlMn(SO4)2", "space_group": "P-1", "property": "band gap", "method": {"name": "HSE06, without phonons or spin–orbit coupling, but for the values that name the coupling", "program": "dft", "known_error": "In our tests on 44 magnetic insulators of 3d metals, HSE06 missed the measured gap, mostly an edge of absorption, by 0.7 eV on average, and was usually too wide."}, "notes": ["Whether the gap is direct is judged in the zone of the magnetic cell, which is twice as large as the crystal's primitive cell and folds its bands.", "Excitations within a partly filled d shell can absorb light far below this gap.", "That is with the moments along c, and is only an estimate, since a magnet's band edges may be other states in the two methods.", "The remaining notes are on the crystal's structure and ground state.", "r²SCAN+U can choose the wrong magnetic order, or give one to a crystal that really has none."], "structure": {"cell": {"a": 4.719, "b": 4.847, "c": 8.713, "alpha": 76.08, "beta": 74.44, "gamma": 61.67}, "sites": [["Tl", "1a", 0, 0, 0], ["Mn", "1h", 0.5, 0.5, 0.5], ["S", "2i", 0.2223, 0.245, 0.296], ["O", "2i", 0.1026, 0.5027, 0.639], ["O", "2i", 0.2291, 0.9319, 0.3471], ["O", "2i", 0.2835, 0.3174, 0.1215], ["O", "2i", 0.4819, 0.2565, 0.3599]], "relaxed_in": "r²SCAN+U (U = 1.7 eV on Mn)", "starting_structure": "a guess, made by putting other elements into another crystal's structure, and relaxing or resizing it with learned potentials"}, "values": {"band_gap_eV": 2.77, "gap_type": "direct", "least_direct_gap_eV": 2.77, "band_gap_with_spin_orbit_eV": 2.77, "sizes_of_the_largest_moments_within_atomic_spheres_μB": {"Mn": 3.38}}, "ground_state": {"method": "r²SCAN+U", "program": "dft", "energy_above_hull_meV_per_atom": 0, "band_gap_eV": 1.47, "band_gap_with_spin_orbit_eV": 1.47, "magnetic_order": "antiferromagnetic"}, "notes_on_the_results": {"notes": ["Spin–orbit coupling doesn't change the gap in r²SCAN+U on this structure, and so is taken not to change HSE06's."]}, "run_times": {"this_property": ["HSE06 single point with band energies (24 atoms, 30 k-points, bands at 8 k-points, spin-polarised): 1.9 min on 16 vCPUs (Intel Xeon)."]}}